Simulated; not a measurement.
{"formula": "NpOs2", "space_group": "Fd-3m", "property": "surface energy and work function", "of": {"face": "(1 1 1)", "terminations": ["3 Os, with Np at 1.63 Å beneath it as cut", "Np, with Os at 0.54 Å beneath it as cut"]}, "method": {"name": "r²SCAN on a slab", "program": "dft", "known_error": "In our r²SCAN tests on four faces of Fe and Ni, work functions were 0.25 to 1.0 eV too low, and Fe's mean surface energy matched measurement; other magnets' are untested."}, "notes": ["The slab was started in the crystal's magnetic order, and no other was tried at the face.", "Its f electrons can settle in other orbitals than the crystal's, which isn't checked directly. In our tests that moved a metal's surface energy by about 0.1 J/m², and made an oxide's far too high.", "The surface stress is rough: in our test on one face of a metal, it went from 0.8 to 1.9 N/m with the mesh and the thickness.", "The moments are sizes, for each element's outermost atoms, however deep those lie. Each is within a sphere whose radius is about 0.4 of its atom's shortest bond, so a change in that bond at the face changes the value by that alone.", "The cut breaks 36.4 Np–Os (3.13 Å), 12.1 Os–Os (2.67 Å) and 4.0 Np–Np (3.27 Å) bonds per nm², for the two new faces together.", "The slab's two sides differ, so its energy and stress are their means, and any pair of numbers is in the order of the terminations.", "The slab is bare and stoichiometric. A learned potential (PET-OMat) chose its cut and starting positions, from which r²SCAN relaxed it, with its middle held. A reconstruction may have been missed, and no other thickness was tried.", "The values leave out spin–orbit coupling.", "The remaining notes are on the crystal's structure and ground state.", "A real form can lie above another if it is made at high pressure or temperature. DFT can also misrank two forms, as r²SCAN puts rutile above anatase, and hcp Co above bcc.", "A partly filled 5f shell has several states in r²SCAN, and a calculation can end in one that is up to 0.1 eV per atom above the lowest, with another gap and another ranking of the magnetic orders. In our tests, r²SCAN's volumes for metals with moments on uranium, plutonium or americium ran from 6% too small to 15% too large.", "The ground state's moments on neptunium are the spins alone, without the orbital moments that spin–orbit coupling brings. The real moments on neptunium, and their order, may be quite different, and in many such metals they vanish.", "DFT can miss strong correlation in the 5f bands of neptunium, so the real states at the Fermi level may be quite different.", "r²SCAN can give a metal moments that are too large, or that the real one lacks, and can choose the wrong order."], "caution": "Some of these results are doubtful; see the notes after them.", "structure": {"origin_choice": 2, "cell": {"a": 7.554}, "sites": [["Np", "8a", 0.125, 0.125, 0.125], ["Os", "16d", 0.5, 0.5, 0.5]], "relaxed_in": "r²SCAN", "starting_structure": "a measured one from the Crystallography Open Database", "slab": {"atoms": 18, "thickness_A": 13.1, "surface_cell": {"a": 5.34, "b": 5.34, "gamma": 120.0}}}, "values": {"mean_surface_energy_J_per_m2": 2.52, "work_function_eV": [5.14, 3.47], "mean_tensile_surface_stress_averaged_over_directions_N_per_m": 3.5, "outer_atoms_move_out_from_slab_middle_A": [{"Os": -0.11}, {"Np": -0.06}], "moment_within_spheres_of_topmost_atoms_μB": [{"Os": 0.52, "Np": 3.2}, {"Os": 0.79, "Np": 3.83}], "their_moment_within_spheres_in_the_crystal_μB": [{"Os": 0.33, "Np": 3.43}, {"Os": 0.33, "Np": 3.43}]}, "ground_state": {"method": "r²SCAN", "program": "dft", "energy_above_hull_meV_per_atom": 14, "magnetic_order": "ferromagnetic"}, "notes_on_the_results": {"notes": ["The final run leaves forces of up to 0.36 eV/Å, so the slab isn't fully relaxed.", "The final run lies 0.05 J/m² below the end of the relaxation, so it may be in another state of its spins or orbitals, in which the atoms weren't relaxed.", "Another cut of this face gives 2.32 J/m², as the mean of its two sides.", "Another cut of this face gives 2.15 J/m².", "The remaining notes are on the crystal's structure and ground state.", "The crystal lies 14 meV per atom above another structure of this formula, one built by analogy with a form of CeOs₂, in space group P6_3/mmc."]}, "run_times": {"this_property": ["The learned potential PET-OMat, screening and relaxations of candidate slabs, 3 runs (at most 96 atoms): from 42 s (1 face) to 5.8 min (7 faces) on 16 vCPUs (AMD EPYC), summing to 7.6 min.", "r²SCAN relaxation in a fixed cell, with its SCF unconverged, 3 runs (spin-polarised, cell with vacuum): from 26 min (30 atoms, 28 k-points) to 7.3 h (60 atoms, 16 k-points, 3 steps) on 16 vCPUs (AMD EPYC), summing to 9.2 h.", "r²SCAN relaxation in a fixed cell, unfinished (30 atoms, 28 k-points, spin-polarised, cell with vacuum): 5.0 h on 32 vCPUs (AMD EPYC).", "r²SCAN relaxation in a fixed cell, out of memory (60 atoms, 16 k-points, spin-polarised, cell with vacuum): 6 s on 32 vCPUs (AMD EPYC).", "r²SCAN relaxation in a fixed cell, 6 runs (spin-polarised, cell with vacuum): from 3.9 min (18 atoms, 49 k-points, 5 steps) to 2.6 h (36 atoms, 28 k-points, 13 steps) on 16 vCPUs (AMD EPYC), summing to 6.3 h.", "r²SCAN single point, 6 runs (spin-polarised): from 2.3 min (18 atoms, 121 k-points, cell with vacuum) to 98 min (36 atoms, 64 k-points, cell with vacuum) on 16 vCPUs (AMD EPYC), summing to 2.4 h.", "r²SCAN single point, 2 runs (6 atoms, spin-polarised): 4.5 min (1,815 k-points) and 6.2 min (2,178 k-points) on 4 vCPUs (AMD EPYC).", "r²SCAN single point, 2 runs (spin-polarised, cell with vacuum): 19 min (18 atoms, 121 k-points) and 74 min (36 atoms, 66 k-points) on 32 vCPUs.", "r²SCAN single point, with its SCF unconverged (36 atoms, 66 k-points, spin-polarised, cell with vacuum): 76 min on 16 vCPUs (AMD EPYC).", "Together these used 519 vCPU-hours.", "These runs were for 8 cuts of its faces together."]}}